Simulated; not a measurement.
{"formula": "La3Co2ScO9", "space_group": "P-3m1", "property": "band gap under pressure", "method": {"name": "r²SCAN+U (U = 2.3 eV on Co), from cells of slightly less and more volume with the shape and atoms relaxed, at 0 K", "program": "dft", "known_error": "In our tests of r²SCAN on nine mostly stiff crystals without moments, the gap's dE/d ln V was on average 1.0 eV from the measured one and its dE/dP 7 meV per GPa, though a soft crystal's error per GPa can be many times that."}, "notes": ["The remaining notes are on the crystal's structure and ground state.", "In a compound of low-spin Fe, Co or Ni without moments, the gap in r²SCAN+U can be too wide as well as too narrow."], "caution": "Some of these results are doubtful; see the notes after them.", "structure": {"cell": {"a": 5.455, "c": 6.738}, "sites": [["La", "1a", 0, 0, 0], ["La", "2d", "1/3", "2/3", 0.313], ["Co", "2d", "1/3", "2/3", 0.8347], ["Sc", "1b", 0, 0, 0.5], ["O", "3e", 0.5, 0, 0], ["O", "6i", 0.1724, 0.8276, 0.6775]], "relaxed_in": "r²SCAN+U (U = 2.3 eV on Co)", "starting_structure": "a calculated one from the Alexandria database"}, "values": {"gap_slope_with_pressure_meV_per_GPa": 5.5, "gap_slope_with_log_volume_eV": -1.08, "least_direct_gap_slope_with_log_volume_eV": null, "hydrostatic_bulk_modulus_GPa": 194}, "ground_state": {"method": "r²SCAN+U", "program": "dft", "energy_above_hull_meV_per_atom": 35, "band_gap_eV": 2.54, "magnetic_order": "none"}, "notes_on_the_results": {"notes": ["With 2% less and more volume (steps of 0.02 in ln V), and the shape and atoms relaxed, the pressure changes by +4.08 and −3.69 GPa, which is a bulk modulus of 194 GPa. Each 1% of volume changes a by 0.31% and c by 0.39%.", "The r²SCAN+U gap changes by +21 meV when squeezed and by −22 meV when stretched, so dE/d ln V is −1.08 eV and dE/dP is 5.5 meV per GPa.", "The least direct gap changes by +10 meV when squeezed and by −18 meV when stretched. Those make no single slope. The squeezed side alone gives a dE/d ln V of −0.49 eV and the stretched side −0.90, and neither counts as a result."]}, "run_times": {"this_property": ["r²SCAN+U relaxation in a fixed cell, 5 runs (15 atoms, 288 k-points): from 8 s (2 steps) to 26 s (4 steps) on 16 vCPUs, summing to 90 s.", "r²SCAN+U single point with band energies, 3 runs (15 atoms, 288 k-points, bands at 46 k-points): 6 to 13 s each on 16 vCPUs, summing to 29 s.", "Together these used 32 vCPU-minutes."]}}